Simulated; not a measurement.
{"formula": "Ba6PtCu", "space_group": "R-3", "property": "relaxed structure and formation energy", "method": {"name": "r²SCAN", "program": "our DFT code", "known_error": "On alloys and other crystals with few anions or none in our tests, it missed measured formation enthalpies by 0.05 eV per atom and volumes by 1.5% on average. Its competing phases and elements may have used any of our builds. Put on one zero, their energies agreed within 0.13 meV per atom in nine of ten, but about one magnetic run in fifty ended in another state."}, "notes": ["A learned potential took the relaxation's first steps, and DFT finished it. No distortion of lower symmetry was looked for, except any that an order of spins or orbitals brings, so the crystal may be unstable against one.", "The hull is built from a list of measured and predicted phases of these elements, in the same method. Most of those were relaxed by a learned potential and then loosely by DFT, which in a few left the potential's cell as it was.", "In our tests the cohesive energies of 22 transition metals missed by 0.4 eV per atom on average, and a compound carries its elements' errors in proportion.", "The states at the Fermi level are averaged over about 0.1 eV.", "The formation energy is relative to bcc Ba, fcc Pt and fcc Cu.", "Our list of phases has no other structure of this formula, so none was compared.", "r²SCAN can give a metal moments that are too large, or that the real one lacks, and can choose the wrong order."], "caution": "Some of these results are doubtful; see the notes after them.", "values": {"formation_energy_eV_per_atom": -0.267, "energy_above_hull_meV_per_atom": null, "cohesive_energy_eV_per_atom": 2.99, "band_gap_eV": 0.0, "states_at_fermi_level_per_eV_per_atom": 0.76, "unenhanced_sommerfeld_coefficient_mJ_per_K2_per_mol_of_atoms": 1.78, "density_g_per_cm3": 4.36, "volume_Å3_per_atom": 51.56, "magnetic_order": "ferromagnetic", "kind_of_order_is_decided_in_this_method": false, "net_moment_μB_per_formula_unit": 0.49, "formation_energy_with_spin_orbit_eV_per_atom": -0.251, "band_gap_with_spin_orbit_eV": 0.0, "states_at_fermi_level_with_spin_orbit_per_eV_per_atom": 0.77, "dimensions_of_bonding": 3, "is_polar": false, "nearest_neighbours_Å": {"Ba–Pt": 3.15, "Ba–Cu": 3.28}, "neighbours": {"Ba": "1 Pt at 3.15 Å and 1 Cu at 3.28 Å (Pt–Ba–Cu 135°)", "Pt": "6 Ba at 3.15 Å [octahedron]", "Cu": "6 Ba at 3.28 Å [octahedron]"}, "lowest_mixture_of_other_formulas": null, "energy_above_that_mixture_meV_per_atom": null}, "structure": {"cell": {"a": 7.942, "c": 22.65}, "sites": [["Ba", "18f", 0.0079, 0.325, 0.0813], ["Pt", "3a", 0, 0, 0], ["Cu", "3b", 0, 0, 0.5]], "relaxed_in": "r²SCAN", "before_relaxation": {"source": "a calculated one from the Alexandria database", "space_group": "R-3", "cell": {"a": 7.925, "c": 22.712}, "sites": [["Ba", "18f", 0.0054, 0.3264, 0.0815], ["Pt", "3a", 0, 0, 0], ["Cu", "3b", 0, 0, 0.5]]}}, "notes_on_the_results": {"notes": ["The values with spin–orbit coupling rest on a further run, with no atom moved and the spins started along c. All the others leave it out. In our tests on six compounds, our DFT code and VASP differed by 0.01 eV per atom on average in the coupling's effect on the formation energy. The coupling's change in the states at the Fermi level is only rough, above all near a band's edge, since its tetrahedra aren't corrected for the bands' curvature.", "A first run with spin–orbit coupling lost most or all of the spin moments, or their order. So the values with the coupling are from a repeat by direct minimisation, which ended with a free energy 4.3 meV per atom lower. The first runs, with the coupling and without it, were on our DFT code, and the repeats on 0.2.0.", "The relaxed crystal is itself among the listed phases, one from Alexandria.", "The magnetic order is undecided, since no order with opposed spins was tried."]}, "run_times": {"relaxation_and_ground_state": ["The learned potential PET-MAD, first guess at the structure, which DFT may not use (8 atoms): 14 s on 4 vCPUs (AMD EPYC).", "Our DFT code, r²SCAN single point, 4 runs (8 atoms): from 12 s (98 k-points, light settings) to 85 s (25 k-points, spin-polarised) on 4 vCPUs, summing to 2.7 min.", "Our DFT code, r²SCAN relaxation, 4 runs (8 atoms, 4 steps): from 22 s (100 k-points) to 2.4 min (245 k-points, spin-polarised) on 4 vCPUs, summing to 3.9 min.", "Our DFT code, r²SCAN single point with band energies (8 atoms, 245 k-points, bands at 112 k-points, spin-polarised): 1.8 min on 4 vCPUs (AMD EPYC 9R45).", "Our DFT code, r²SCAN single point with density of states (8 atoms, 4×4×4 k-mesh, 8×8×8 k-mesh for the density of states, spin-polarised): 99 s on 4 vCPUs (Intel Xeon Platinum 8259CL).", "Our DFT code, r²SCAN+SOC single point with density of states, 2 runs (8 atoms, 4×4×4 k-mesh, 8×8×8 k-mesh for the density of states): 14 to 32 min each on 4 vCPUs (Intel Xeon).", "Our DFT code, r²SCAN+SOC single point with density of states (8 atoms, 4×4×4 k-mesh, 8×8×8 k-mesh for the density of states): 16 min on 16 vCPUs (Intel Xeon).", "Together these used 8.0 vCPU-hours."]}}